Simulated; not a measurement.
{"formula": "BiIn2S4", "space_group": "Imma", "property": "surface energy and work function", "of": {"face": "(0 1 1)", "terminations": ["Bi, with In at 0.76 Å beneath it as cut", "In, with 2 S at 0.95 Å beneath it as cut"]}, "method": {"name": "r²SCAN+rVV10 on a slab", "program": "dft", "known_error": "In our r²SCAN tests, work functions were 0.2 eV too low on average and up to 0.7 (37 faces of 16 crystals), and five elements' mean surface energies within 21% of measurement; compounds' are untested."}, "notes": ["The surface stress is rough: in our test on one face of a metal, it went from 0.8 to 1.9 N/m with the mesh and the thickness.", "The cut breaks 5.5 Bi–S (2.82 Å) and 3.7 In–S (2.57 Å) bonds per nm², for the two new faces together.", "The slab's two sides differ, so its energy and stress are their means, and any pair of numbers is in the order of the terminations.", "The slab is bare and stoichiometric. A learned potential (PET-OMat) chose its cut and starting positions, from which r²SCAN+rVV10 relaxed it, with its middle held. A reconstruction may have been missed, and no other thickness was tried.", "The values leave out spin–orbit coupling.", "The remaining notes are on the crystal's structure and ground state.", "Another structure of this formula, one built by analogy with a form of BiGa₂S₄, in space group P4/nnc, lies 79 meV per atom below the crystal."], "caution": "Some of these results are doubtful; see the notes after them.", "values": {"mean_surface_energy_J_per_m2": 0.3, "work_function_eV": [3.0, 4.95], "mean_tensile_surface_stress_averaged_over_directions_N_per_m": 0.8, "outer_atoms_move_out_from_slab_middle_A": [{"Bi": -0.32}, {"In": -1.52}]}, "structure": {"cell": {"a": 7.875, "b": 8.095, "c": 11.25}, "sites": [["Bi", "4a", 0, 0, 0], ["In", "4c", 0.25, 0.25, 0.25], ["In", "4e", 0, 0.25, 0.6342], ["S", "8h", 0, 0.024, 0.2501], ["S", "8i", 0.2487, 0.25, 0.0102]], "relaxed_in": "r²SCAN+rVV10", "starting_structure": "a calculated one from the Alexandria database", "slab": {"atoms": 28, "thickness_A": 13.1, "surface_cell": {"a": 7.88, "b": 7.97, "gamma": 60.4}}}, "ground_state": {"method": "r²SCAN+rVV10", "program": "dft", "energy_above_hull_meV_per_atom": 120, "magnetic_order": "none"}, "notes_on_the_results": {"notes": ["Relaxing moves In atoms by up to 1.5 Å, so the values are of a face that has rearranged, and may no longer end as it was cut.", "The atoms of so soft a crystal can stay where the learned potential left them, with forces under the limit, so the outer atoms' moves are unsure.", "Another cut of this face gives 0.29 J/m².", "The remaining notes are on the crystal's structure and ground state.", "Spin–orbit coupling takes the ground state's density of states at the Fermi level from 0.25 to 0.30 per eV per atom."]}, "run_times": {"this_property": ["The learned potential PET-OMat, first guess at the structure, which DFT may not use (14 atoms): 8 s on 4 vCPUs (Intel Xeon).", "The learned potential PET-OMat, screening and relaxations of candidate slabs, 3 runs (at most 112 atoms): from 71 s (1 face) to 13 min (12 faces) on 16 vCPUs, summing to 16 min.", "r²SCAN+rVV10 relaxation in a fixed cell, 2 runs (cell with vacuum, 6 steps): 5 s (28 atoms, 25 k-points) and 6 s (56 atoms, 15 k-points) on one H100 GPU.", "r²SCAN+rVV10 single point, 2 runs: 93 s (14 atoms, 490 k-points) and 15 min (28 atoms, 49 k-points, cell with vacuum) on 4 vCPUs.", "r²SCAN+rVV10 single point, 2 runs: 12 s (14 atoms, 539 k-points) and 52 s (28 atoms, 308 k-points) on 16 vCPUs (AMD EPYC).", "r²SCAN+rVV10 single point, 2 runs: 5 s (56 atoms, 28 k-points, cell with vacuum) and 6 s (28 atoms, 336 k-points) on one H100 GPU.", "r²SCAN+rVV10 single point with band energies, 2 runs (56 atoms, 28 k-points, bands at 17 k-points, cell with vacuum): 3.6 min each on 16 vCPUs (Intel Xeon).", "r²SCAN+rVV10 relaxation in a fixed cell, 5 runs (cell with vacuum): from 63 s (28 atoms, 25 k-points, 7 steps) to 5.1 min (56 atoms, 15 k-points, 12 steps) on 16 vCPUs (Intel Xeon), summing to 16 min.", "r²SCAN+rVV10 single point, 7 runs: from 40 s (14 atoms, 588 k-points) to 4.0 min (56 atoms, 28 k-points, cell with vacuum) on 16 vCPUs (Intel Xeon), summing to 12 min.", "Together these used 15 vCPU-hours and 22 s of an H100.", "These runs were for 7 cuts of its faces together."]}}